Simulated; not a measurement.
{"formula": "Ba6BiTe2At3", "space_group": "C2/m", "property": "electric field gradients and quadrupole couplings", "method": {"name": "r²SCAN+rVV10", "program": "dft", "known_error": "In our tests on 74 crystals, 83 quadrupole couplings of various elements lay typically 10% from the measured ones, and within 25% four times in five, though small ones can be far off."}, "notes": ["The gradients are for atoms at rest. Vzz is the tensor's principal value of largest size. A coupling is the size of eQVzz/h, for the isotope's tabulated quadrupole moment Q (Stone, IAEA, INDC(NDS)-0833, 2021, and for Bi arXiv:2503.19488). A site's number counts its element's sites in the structure's order. The gradients are calculated with harder PAW data than usual, which can change the gradients at elements other than Bi by about a tenth.", "Spin–orbit coupling is left out, which can move the gradients at and beside Bi, Te and At. In our tests it moved some heavy elements' by next to nothing, and Bi's in Bi₂Se₃ by over half.", "The remaining notes are on the crystal's structure and ground state.", "Nearly all the compounds of At from which the hull is built are copies of like elements' compounds, so a missing competing phase is likelier than usual.", "Spin–orbit coupling, left out unless a result names it, is strong in At. In our r²SCAN tests it raised four astatides' formation energies by 0.2 eV per At atom, lowered KAtF₄'s by as much, and narrowed the astatides' gaps by up to 0.9 eV."], "values": {"sites": {"Ba1": {"Vzz_1e21_V_per_m2": -2.47, "asymmetry": 0.66, "isotope": "137Ba", "quadrupole_coupling_size_MHz": 14.1, "highest_NQR_line_MHz": 7.55}, "Ba2": {"Vzz_1e21_V_per_m2": -2.49, "asymmetry": 0.69, "isotope": "137Ba", "quadrupole_coupling_size_MHz": 14.2, "highest_NQR_line_MHz": 7.65}, "Bi": {"Vzz_1e21_V_per_m2": 7.08, "asymmetry": 0.02, "Vzz_axis": "at 55° to its shortest bond (to Ba)", "isotope": "209Bi", "quadrupole_coupling_size_MHz": 72.2, "highest_NQR_line_MHz": 12.0}, "Te": {"Vzz_1e21_V_per_m2": 3.1, "asymmetry": 0.02}, "At1": {"Vzz_1e21_V_per_m2": -5.9, "asymmetry": 0.42}, "At2": {"Vzz_1e21_V_per_m2": -5.25, "asymmetry": 0.34}}}, "structure": {"cell": {"a": 8.695, "b": 15.061, "c": 8.714, "beta": 109.42}, "sites": [["Ba", "4i", 0.2568, 0, 0.7745], ["Ba", "8j", 0.2408, 0.166, 0.2248], ["Bi", "2a", 0, 0, 0], ["Te", "4g", 0, 0.3334, 0], ["At", "2d", 0, 0.5, 0.5], ["At", "4h", 0, 0.1672, 0.5]], "relaxed_in": "r²SCAN+rVV10", "starting_structure": "a guess, made by putting other elements into another crystal's structure, with its cell estimated from like compounds, by learned potentials and a fit to DFT's volumes"}, "ground_state": {"method": "r²SCAN+rVV10", "program": "dft", "energy_above_hull_meV_per_atom": 0, "magnetic_order": "none"}, "notes_on_the_results": {"notes": ["By Löwdin's projections, Bi's p orbital along the axis of Vzz holds 1.33 electrons, and the two across it 1.31 each on average. These counts move charge from anions to cations, so they compare only between sites with like neighbours, and to about 0.03 electron. In our tests an imbalance of under 0.2 electron followed the gradient poorly.", "At Ba1, Ba2, Te, At1 and At2, a coarser mesh of k-points may change the gradient by up to a quarter, or by 0.04 × 10²¹ V/m² where it is small."]}, "run_times": {"this_property": ["r²SCAN+rVV10 single point with electric field gradients, 2 runs (12 atoms, 800 eV cutoff): 1.7 min (192 k-points) and 2.5 min (360 k-points) on 16 vCPUs (Intel Xeon).", "r²SCAN+rVV10 single point (12 atoms, 192 k-points): 46 s on 16 vCPUs (Intel Xeon).", "Together these used 79 vCPU-minutes."]}}